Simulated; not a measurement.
{"defect": "Al in place of Si", "passivant": "H", "place": "3.6 Å into the Si from interface 1, Si(001) under SiO₂", "stack": "SiO₂ on Si(001)", "series": ["H beside an impurity on one Si site of Si (at Si102) in a stack of SiO₂ on Si(001), by the impurity"], "model": "The clean cell has 258 atoms and is 12.2 × 12.2 Å in the plane. It repeats 18 Å of Si and 12 Å of amorphous SiO₂, with no vacuum. In the plane the Si has r²SCAN's lattice constant (a = 5.444 Å). The film is one small, fully bonded network of about 2.3 g/cm³, which stands in for the glass. The channel's atoms with one, two and three bonds to O number 2, 6 and 2 at interface 1, and 4, 5 and 2 at interface 2. The cell is one of 48 networks that were annealed by switching bonds under a model of springs, with six H atoms on chosen sorts of site. The learned potential PET-MAD relaxed the lowest, and r²SCAN chose among eight for a low energy, a clean gap, a small field in the channel and a usual density. The cell was aged until 47 anneals and pushes with PET-MAD proposed nothing that r²SCAN put 0.01 eV lower. r²SCAN then relaxed its atoms and its period. A real interface has many local structures, and this is only one.", "method": "Plane-wave PAW DFT in our DFT code, with waves that fade out about a cutoff of 510 eV and end at 561, the one k-point (¼, ¼, ¼) and 0.01 eV of Gaussian smearing. The meta-GGA r²SCAN and the screened hybrid HSE06 each relaxed all the atoms, at a fixed lattice. The learned potential PET-MAD, which knows no charge, relaxed 46 starts of the bare defect and 76 with the passivant, and proposed their forms. Rough neutral single points, and then the relaxed states' orbitals, suggested which charges could be stable with the Fermi level between about -0.3 and 1.4 eV on HSE06's scale below. No charge past ±4 was tried, nor past ±2 in a cell that differs from the clean one only by an O atom or an added H. r²SCAN relaxed the likeliest forms, and any that were built by rule, with the charge +1, 0 or −1 when bare and +2, +1, 0, −1 or −2 with the passivant. In each charge that the bare defect or the passivated one held, it also relaxed any new form among the lowest two that another learned potential found from those forms and 32 or more distortions. For the bare and the passivated defect that search had two rounds, whose starts and forms are counted together, repeats included. The second had more and other distortions, and handed up to twice as many forms to r²SCAN. HSE06 relaxed the lowest of them, and further starts. Each charge's lowest state was then solved again with a free spin and a search for lower electronic states. A charge counts only if it stays at the defect, and its periodic images are removed by this study's own solution of Komsa and Pasquarello's model for layered dielectrics. The single points are only of the charges that HSE06 holds. So small a cell can't show a shallow level. A layer's band edges are calculated apart, in the same functional on a k-mesh, and lined up by the potential at its inner atoms. They are the bulk material's, and lack a thin layer's confinement, though a monolayer's are those of the lone sheet. A crystal's have r²SCAN's shift from spin–orbit coupling, which nothing else has, and a glass's lie in the tails of its bands. No energy has vibrations or temperature.", "known_errors": "Against 10 measured activation energies of H₂'s reaction with dangling bonds and of the H's loss, with zero-point terms, HSE06 was 0.35 eV off on average (16% of their size). That missed our marks, but beat predicting no change between like cases. The others' mean misses were: HISS 0.36 eV (17%), r²SCAN 0.39 eV (18%). At the Si and Ge of a channel, its barriers counted from H₂ in the gas were on average 0.33 eV too low (21%), and its energies to free an H atom 0.48 eV too high (18%). Some of the measured barriers count from H₂ dissolved in the oxide, which could move that first error by 0.1 eV (6%) either way. Those are all in Si, SiGe, SiC or SiO₂, and no other material's, passivant's or step's energy was checked. r²SCAN's anharmonic X–H stretches were on average 2.6% from 12 measured ones, some of them on free surfaces. That failed our check, as it did no better between like cases than predicting no change. Against 10 measured levels of dangling bonds at Si and SiC under SiO₂, HSE06 was 0.58 eV off on average (28% of the gap). That failed our check, as it did no better between like cases than predicting no change. On Si its +1/0 levels were on average 0.31 eV too low (28%), and its 0/−1 levels 0.13 eV too high (12%). On SiC those of a C adatom over a second-layer C, which may not be the measured centre, were 2.01 eV too high (62%). Against 46 measured levels of main-group defects in bulk crystals, placed in the middle of such stacks' channels, HSE06 gave a value for 43, and was 0.13 eV off on average (7% of the gap). That missed our marks, but beat predicting no change between like cases. Against 24 measured levels of transition metals placed likewise, HSE06 was 0.18 eV off on average (13% of the gap). That passed our check. Against 9 measured levels in insulators, which are less surely assigned, HSE06 gave a value for 7, and was 0.54 eV off on average (8% of the insulator's calculated gap), mostly too low. That missed our marks, but beat predicting no change between like cases. Against 36 measured valence offsets at insulators, HSE06 was 0.73 eV off on average (36% of their size), mostly too low. That missed our marks, but beat predicting no change between like cases. HSE06's isotropic hyperfine couplings were a median of 22% from 9 measured ones. That missed our marks, but beat predicting no change between like cases. This stack's HSE06 barrier for holes from Si into amorphous SiO₂, as a mean over its interfaces, is 0.74 eV (17%) under the median of 4 laboratories' measurements. This stack's HSE06 barrier for electrons from the valence edge of Si into amorphous SiO₂, as a mean over its interfaces, is 0.49 eV (12%) under the median of 2 laboratories' measurements. A 4×4 k-mesh moved r²SCAN's formation energies of seven defects by up to 0.03 eV (about 1%) in a stack on Si that is 12 Å wide, and a Si vacancy's by 0.18 eV (about 5%) in one of 11 Å. The search for forms had one round unless the method says two, and it can miss a lower one, above all in a glass. After one round, a harder search put some charge over 0.1 eV lower in r²SCAN in 18 of 70 random defects, by 0.55 eV on average (19% of those formation energies) and up to 1.3. After two, a third round did so in 8 of 50 others, by 0.47 eV on average (23% of those formation energies) and up to 1.0. A state with fewer than two unpaired electrons had our DFT code's light search for lower electronic states, and its standard one lowered none of 180 such states. In 139 defects, VASP's r²SCAN levels on the same structures differed by 0.02 eV on average (0.8% of the first layer's HSE06 gap). In 73 cases drawn at random, a wider search from another seed found a passivated form over 0.1 eV lower in r²SCAN for 21, by up to 3.44 eV (74% of its binding energy). In 69 cases, VASP's r²SCAN binding energy on the same structures differed by 0.03 eV on average (0.5%).", "notes": ["In HSE06's charge −2 the passivant isn't bonded to Al259, as it is in the rest. A level between the two sorts moves the passivant, which may have a barrier.", "The lone interstitial: In HSE06's charge +1 it brings the new bonds Si79–H259 and Si81–H259. In HSE06's charge −1 it brings the new bond Si79–H259.", "At a level outside the gap of Si, one of the two charges would in time give its carrier to those bands. It stays at the defect here, since this thin cell's gap is wider or its own atoms hold it.", "Bare: In HSE06's charge 0 the unpaired carrier is diffuse, with 44% of its spin near the defect and at most 8% on any atom, and the level 0/−1 lies near or past a band edge. So that may be a shallow state which this small cell confines, and whose depth it can't give.", "The interstitial H that some binding energies count from isn't at the named place in every charge. In HSE06 its charge −1 lies 8.9 Å into the Si."], "conventions": "Edges, levels and orbitals count from each functional's own valence edge of Si, where that layer comes nearest to the bare defect, though a lone interstitial inside that layer counts from the edge at its own place. A built-in field makes that edge vary with depth, which moves any energy that changes the charge. A binding energy is what it takes to remove the passivant, and a reaction energy is negative where passivation gives energy off. An energy at an edge or at mid-gap has the Fermi level there in Si, and each defect in its lowest held charge. Atoms keep their numbers in the clean stack, added ones follow those, and z runs across the layers. Each near atom is at its periodic image nearest the defect, so a bond may cross the cell's edge. An IAO charge is an atom's charge in our DFT code's intrinsic atomic orbitals.", "band_edges_eV": {"HSE06": {"Si": {"valence": 0.0, "conduction": 1.13}, "amorphous SiO₂": {"valence": -3.61, "conduction": 3.86}}, "HISS": {"Si": {"valence": 0.0, "conduction": 1.41}, "amorphous SiO₂": {"valence": -4.11, "conduction": 4.44}}, "TASK": {"Si": {"valence": 0.0, "conduction": 1.0}, "amorphous SiO₂": {"valence": -3.4, "conduction": 5.09}}, "r²SCAN": {"Si": {"valence": 0.0, "conduction": 0.76}, "amorphous SiO₂": {"valence": -3.02, "conduction": 3.34}}, "G₀W₀ from HSE06, in the bulk crystal, on HSE06's scale, with no like correction to the defect's levels": {"known_error": "G₀W₀'s edges aren't shown to be better than the hybrids'. It has no vertex terms or vibrations, its gap of Si is 1.41 eV, or 26% over the 1.12 measured at room temperature, and a start from r²SCAN made seven crystals' gaps 6 to 15% narrower.", "Si": {"valence": -0.55, "conduction": 0.86}}}, "binding_energy_eV": {"against a free H atom": {"with both in charge 0": {"HSE06": 2.51, "HISS": 2.73}, "at the valence edge": {"HSE06": 2.51, "HISS": 2.73, "r²SCAN": 2.46}, "at mid-gap": {"HSE06": 2.07, "HISS": 2.19, "r²SCAN": 2.08}, "at the conduction edge": {"HSE06": 1.5, "HISS": 1.48, "r²SCAN": 1.7}}, "against interstitial H, as found at one place 7.1 Å into the Si": {"at the valence edge, where HSE06 gives that the charge +1": {"HSE06": 1.1, "r²SCAN": 1.18}, "at mid-gap, where HSE06 gives that the charge +1": {"HSE06": 1.22, "r²SCAN": 1.18}, "at the conduction edge, where HSE06 gives that the charge −1": {"HSE06": 0.56, "r²SCAN": 0.81}}}, "reaction_energy_at_mid-gap_eV": {"exchanging atoms with H₂ molecules": {"HSE06": 0.2, "HISS": 0.07, "r²SCAN": 0.25}}, "effect on the gap of Si": {"bare, it has a level in the gap that may be shallow, as in HSE06 its carrier is diffuse; with the passivant, it is neutral across the gap": ["HSE06", "HISS"], "bare, it has the charge −1 across the gap, as a fixed charge or an ionised acceptor; with the passivant, it is neutral across the gap": ["TASK", "r²SCAN"]}, "lowest_held_charges_as_the_Fermi_level_rises_through_that_gap": {"bare": {"HSE06": ["0", "−1"], "HISS": ["0", "−1"], "TASK": ["−1"], "r²SCAN": ["−1"]}, "passivated": {"HSE06": ["0"], "HISS": ["0"], "TASK": ["0"], "r²SCAN": ["0"]}}, "charge_transition_levels_eV": {"bare": {"+1/0": {"HSE06": -0.15, "HISS": -0.15}, "0/−1": {"HSE06": 0.12, "HISS": 0.17}}, "passivated": {"0/−2": {"HSE06": 1.53, "HISS": 1.84, "TASK": 1.4, "r²SCAN": 1.26}}}, "agreement_of_the_functionals": {"spread_of_the_binding_energy_at_mid-gap": "0.12 eV, or 6% of HSE06's binding energy", "all_give_the_reaction_with_the_elements_one_sign": true}, "bare_at_mid-gap_in_HSE06": [{"charge": "−1", "net_spin_moment_mu_B": 0, "atoms": [{"atom": "Al259", "bonds_angstrom": {"Si91": 2.426, "Si111": 2.433, "Si94": 2.436, "Si114": 2.45}, "bond_angles_degrees": [104.1, 107.4, 107.9, 109.1, 113.1, 114.7], "iao_charge": 0.01}], "new_bonds_angstrom": {"Si91–Al259": 2.43, "Si94–Al259": 2.44, "Si111–Al259": 2.43, "Si114–Al259": 2.45}, "largest_move_of_a_host_atom_angstrom": {"within 5 Å": 0.12, "beyond": 0.22}, "included_correction_for_periodic_images_eV": 0.06}], "passivated_in_HSE06": [{"charge": "0", "net_spin_moment_mu_B": 0, "atoms": [{"atom": "Al259", "bonds_angstrom": {"H260": 1.781, "Si94": 2.397, "Si91": 2.409, "Si114": 2.429}, "bond_angles_degrees": [91.1, 93.5, 110.7, 114.7, 120.8, 123.8], "iao_charge": 0.19}, {"atom": "H260", "bonds_angstrom": {"Si111": 1.523, "Al259": 1.781}, "bond_angles_degrees": [132.4], "iao_charge": -0.1}], "new_bonds_angstrom": {"Si91–Al259": 2.41, "Si94–Al259": 2.4, "Si111–H260": 1.52, "Si114–Al259": 2.43, "Al259–H260": 1.78}, "largest_move_of_a_host_atom_angstrom": {"within 5 Å": 0.35, "beyond": 0.22}, "included_correction_for_periodic_images_eV": 0.0, "near_atoms_angstrom": {"Al259": [0.48, -0.45, -0.6], "H260": [-0.48, 0.45, 0.6], "Si111": [-0.46, 1.91, 1.04], "Si91": [-1.48, -0.82, -1.95], "Si114": [1.2, -2.11, 1.02], "Si94": [2.24, 0.52, -1.9], "O189": [-0.99, -1.09, 2.89], "Si121": [-0.68, -2.57, 2.27], "Si109": [-3.2, -1.38, -0.51], "Si122": [1.5, 2.48, 2.15], "Si101": [-0.9, 3.46, -0.67], "Si130": [-2.43, 1.67, 2.31], "Si120": [-3.81, 0.53, 0.74], "O183": [1.73, 1.5, 3.45], "Si105": [4.05, 1.08, -0.55], "Si81": [-0.84, -2.65, -3.25], "Si104": [1.68, -3.92, -0.4], "Si85": [2.81, -1.39, -3.19], "O197": [-2.26, 0.95, 3.76]}}, {"charge": "−2", "net_spin_moment_mu_B": 0, "atoms": [{"atom": "Al259", "bonds_angstrom": {"Si111": 2.414, "Si91": 2.433, "Si114": 2.44, "Si94": 2.443}, "bond_angles_degrees": [103.6, 106.5, 107.7, 109.2, 114.1, 115.0], "iao_charge": 0.02}, {"atom": "H260", "bonds_angstrom": {"Si122": 1.673}, "iao_charge": -0.28}], "new_bonds_angstrom": {"Si91–Al259": 2.43, "Si94–Al259": 2.44, "Si111–Al259": 2.41, "Si114–Al259": 2.44, "Si122–H260": 1.67}, "largest_move_of_a_host_atom_angstrom": {"within 5 Å": 0.24, "beyond": 0.17}, "localised_orbitals": [{"eV": 0.36, "spin": "both", "filling": 1.0, "share_on_the_near_atoms": 0.61, "largest_shares": {"H260": 0.19, "Si116": 0.07, "Si111": 0.07, "Si122": 0.06}}], "included_correction_for_periodic_images_eV": 0.26}], "hydrogen's_vibrations_in_r²SCAN": {"charge": "0", "harmonic_modes_of_its_H_with_all_other_atoms_held_per_cm": [423, 903, 2049], "their_zero_point_energy_eV": {"H": 0.209, "D": 0.148}}, "higher_forms_with_the_passivant": {"charge 0": {"r²SCAN": [{"eV_higher": 0.05, "net_spin_moment_mu_B": 0, "new_bonds_angstrom": {"Si91–Al259": 2.41, "Si94–H260": 1.52, "Si111–Al259": 2.42, "Si114–Al259": 2.43, "Al259–H260": 1.72}}, {"eV_higher": 0.09, "net_spin_moment_mu_B": 0, "new_bonds_angstrom": {"Si91–Al259": 2.39, "Si94–Al259": 2.41, "Si111–Al259": 2.4, "Si114–H260": 1.52, "Al259–H260": 1.75}}, {"eV_higher": 0.85, "net_spin_moment_mu_B": 0, "new_bonds_angstrom": {"Si91–Al259": 2.42, "Si94–Al259": 2.44, "Si111–Al259": 2.47, "Si114–Al259": 2.48, "O189–H260": 0.99}}]}}, "charges_tried_and_not_held_with_the_passivant": {"HSE06": {"−1": "an electron lay in the stack's own empty states, wholly or in part"}, "r²SCAN": {"+2": "a hole lay in the stack's own filled states, wholly or in part", "+1": "a hole lay in the stack's own filled states, wholly or in part"}}, "run_times": ["r²SCAN relaxation in our DFT code, 24 runs (258 to 259 atoms): 63 to 439 s each on 16 vCPUs (AMD EPYC, Intel Xeon).", "search of the defect's forms with the learned potential PET-MAD, 6 runs (258 to 259 atoms): 205 to 999 s each on 16 vCPUs (AMD EPYC, Intel Xeon).", "r²SCAN single point with a search for lower states in our DFT code, 4 runs (258 to 259 atoms): 106 to 151 s each on 16 vCPUs (AMD EPYC).", "r²SCAN rough single points on the proposed forms in our DFT code, 14 runs (258 to 259 atoms): 17 to 313 s each on 16 vCPUs (AMD EPYC, AMD EPYC 9755, Intel Xeon, Intel Xeon 6975P-C).", "r²SCAN relaxation in our DFT code, 39 runs (258 to 259 atoms): 11 to 30 s each on one H100.", "relaxations with a learned potential, and not DFT, 15 runs (258 to 259 atoms): 3 to 15 s each on one shared H100.", "r²SCAN single point with a search for lower states in our DFT code, 4 runs (258 to 259 atoms): 11 to 14 s each on one H100.", "HSE06 relaxation in our DFT code, 7 runs (258 to 259 atoms): 15 to 68 s each on one H100.", "HSE06 single point with a search for lower states in our DFT code, 4 runs (258 to 259 atoms): 34 to 40 s each on one H200.", "HSE06 single point with a search for lower states in our DFT code, 5 runs (258 to 259 atoms): 34 to 37 s each on one H100.", "HISS single point with a search for lower states in our DFT code, 5 runs (258 to 259 atoms): 50 to 51 s each on one H100.", "HISS single point with a search for lower states in our DFT code (258 atoms): 60 s on one H200.", "TASK single point with a search for lower states in our DFT code, 5 runs (258 to 259 atoms): 12 to 14 s each on one H100.", "TASK single point with a search for lower states in our DFT code (258 atoms): 103 s on 16 vCPUs (AMD EPYC).", "r²SCAN displacements of hydrogen in our DFT code (259 atoms): 280 s on 16 vCPUs (AMD EPYC 9755).", "r²SCAN relaxation in our DFT code, 2 runs (259 atoms): 13 to 16 s each on one H200.", "HSE06 relaxation in our DFT code, 4 runs (259 atoms): 19 to 38 s each on one H200."]}